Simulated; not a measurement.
{"formula": "TiTaC2", "space_group": "R-3m", "property": "pair of antisites", "of": {"defect": "Ta and Ti on each other's sites", "charge": 0}, "method": {"name": "r²SCAN supercell, relaxed in a fixed cell", "program": "dft", "known_error": "It wasn't checked against measurement; in our tests larger cells changed it by up to 0.52 eV, and may change it by more where the two atoms aren't neighbours or leave their sites."}, "notes": ["Two nearby atoms of unlike elements, from among Ta and Ti, were exchanged in a supercell of 60 atoms that repeats every 9.3 Å, and all atoms were relaxed in the fixed cell.", "The values leave out spin–orbit coupling."], "caution": "The crystal's structure or ground state is in some doubt; see the notes after the results.", "values": {"energy_to_exchange_two_nearby_atoms_eV": -0.06}, "structure": {"cell": {"a": 3.114, "c": 15.209}, "sites": [["Ti", "3a", 0, 0, 0], ["Ta", "3b", 0, 0, 0.5], ["C", "6c", 0, 0, 0.251]], "relaxed_in": "r²SCAN", "starting_structure": "a calculated one from the Materials Project"}, "ground_state": {"method": "r²SCAN", "program": "dft", "energy_above_hull_meV_per_atom": 10, "magnetic_order": "none"}, "notes_on_the_results": {"notes": ["The pair is Ta–Ti (3.11 Å), whose exchange takes −0.06 eV. Since that is below zero, the crystal is lower with some atoms exchanged than in this order.", "The mean distance to the atoms that were nearest to each site goes from 2.21 to 2.20 Å with Ti on Ta's site (6 C) and from 2.19 to 2.20 Å with Ta on Ti's site (6 C).", "A learned potential (PET-OMat) gave DFT its first guess, and found no other low minimum by pushing the atoms around this pair, leaving aside any in which it goes back.", "The remaining notes are on the crystal's structure and ground state.", "The crystal lies 10 meV per atom above another structure of this formula, one from our own calculations in space group I4_1/amd."]}, "run_times": {"this_property": ["The learned potential PET-OMat, relaxations of a supercell with an antisite pair (60 atoms, 1 defect position): 23 s on 16 vCPUs (Intel Xeon).", "r²SCAN relaxation in a fixed cell, 2 runs (60 atoms, 3×3×3 k-mesh, 4 steps): 34 to 39 s each on 16 vCPUs (AMD EPYC).", "r²SCAN single point, 3 runs (60 atoms): from 66 s to 5.7 min (both of those: 3×3×3 k-mesh, spin-polarised) on 16 vCPUs, summing to 9.7 min.", "r²SCAN single point, 2 runs (4 atoms): 5 s (405 k-points) and 22 s (3,240 k-points) on 4 vCPUs (Intel Xeon 6975P-C).", "Together these used 3.0 vCPU-hours.", "Its runs, timed or not, include those on the perfect crystal."]}}